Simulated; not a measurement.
{"formula": "ScHfPd4", "space_group": "C2/m", "property": "Bader charges", "method": {"name": "r²SCAN, with Bader's analysis of the density", "program": "our DFT code", "known_error": "In our tests on over 100 crystals, our DFT code's and VASP's mean charges of an element differed by 0.01 e in the median, and by about 0.3 e at most, in perchlorates, where our DFT code's match a calculation with all the electrons."}, "notes": ["A Bader charge is not an oxidation state: in a salt it's usually smaller, and in an alloy it also counts how the atoms share the space.", "Our own script averages the atoms' charges, and gives any maximum of the density on a bond between two like atoms of a non-metal or metalloid to those atoms.", "Electrons between the atoms, as in an electride, count as an atom's unless the density has a maximum there.", "The values leave out spin–orbit coupling."], "structure": {"cell": {"a": 9.477, "b": 3.414, "c": 6.658, "beta": 110.61}, "sites": [["Sc", "2a", 0, 0, 0], ["Hf", "2c", 0, 0, 0.5], ["Pd", "4i", 0.3391, 0, 0.1725], ["Pd", "4i", 0.3391, 0, 0.6659]], "relaxed_in": "r²SCAN", "starting_structure": "a calculated one from the Alexandria database"}, "values": {"mean_charges_e": {"Sc": 1.64, "Hf": 1.76, "Pd": -0.85}, "mean_basin_volumes_Å3": {"Sc": 10.2, "Hf": 12.9, "Pd": 19.4}}, "ground_state": {"method": "r²SCAN", "program": "our DFT code", "energy_above_hull_meV_per_atom": 86, "magnetic_order": "none"}, "run_times": {"this_property": ["Our DFT code, r²SCAN single point with Bader charges (6 atoms, 972 k-points): 66 s on 4 vCPUs (Intel Xeon)."]}}